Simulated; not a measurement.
{"formula": "Tl4SrBr6", "space_group": "R-3c", "property": "electric field gradients and quadrupole couplings", "method": {"name": "r²SCAN+rVV10", "program": "dft", "known_error": "In our tests on 74 crystals, 83 quadrupole couplings of various elements lay typically 10% from the measured ones, and within 25% four times in five, though small ones can be far off."}, "notes": ["The gradients are for atoms at rest. Vzz is the tensor's principal value of largest size. A coupling is the size of eQVzz/h, for the isotope's tabulated quadrupole moment Q (Stone, IAEA, INDC(NDS)-0833, 2021). A site's number counts its element's sites in the structure's order.", "Spin–orbit coupling is left out, which can move the gradients at and beside Tl. In our tests it moved some heavy elements' by next to nothing, and Bi's in Bi₂Se₃ by over half.", "We haven't compared a gradient at Tl1 and Tl2 with measurement, so the known error doesn't cover it.", "The remaining notes are on the crystal's structure and ground state.", "Without spin–orbit coupling, the gap in r²SCAN+rVV10 of a halide of Tl or Pb is typically about 10% too narrow.", "With spin–orbit coupling a gap in r²SCAN+rVV10 is usually too narrow, so it needn't be nearer the real one than the gap without."], "structure": {"cell": {"a": 12.897, "c": 15.873}, "sites": [["Tl", "6a", 0, 0, 0.25], ["Tl", "18e", 0.3795, 0, 0.25], ["Sr", "6b", 0, 0, 0], ["Br", "36f", 0.0352, 0.2041, 0.3904]], "relaxed_in": "r²SCAN+rVV10", "starting_structure": "a calculated one from the Alexandria database"}, "values": {"sites": {"Tl1": {"Vzz_1e21_V_per_m2": -7.78, "asymmetry": 0.0}, "Tl2": {"Vzz_1e21_V_per_m2": -2.61, "asymmetry": 0.3}, "Sr": {"Vzz_1e21_V_per_m2": -0.057, "asymmetry": 0.0, "isotope": "87Sr", "quadrupole_coupling_size_MHz": 0.418, "highest_NQR_line_MHz": 0.07}, "Br": {"Vzz_1e21_V_per_m2": 3.01, "asymmetry": 0.73, "Vzz_axis": "at 58° to its shortest bond (to Sr)", "isotope": "79Br", "quadrupole_coupling_size_MHz": 22.5, "highest_NQR_line_MHz": 12.2}}}, "ground_state": {"method": "r²SCAN+rVV10", "program": "dft", "energy_above_hull_meV_per_atom": 47, "magnetic_order": "none"}, "notes_on_the_results": {"notes": ["By Löwdin's projections, Br's p orbital along the axis of Vzz holds 1.78 electrons, and the two across it 1.80 each on average. These counts move charge from anions to cations, so they compare only between sites with like neighbours, and to about 0.03 electron. In our tests an imbalance of under 0.2 electron followed the gradient poorly."]}, "run_times": {"this_property": ["r²SCAN+rVV10 single point with electric field gradients (22 atoms, 54 k-points): 11 s on 16 vCPUs (Intel Xeon).", "r²SCAN+rVV10 single point (22 atoms, 54 k-points): 22 s on 16 vCPUs (Intel Xeon).", "Together these used 8.8 vCPU-minutes."]}}